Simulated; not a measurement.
{"formula": "C14H16O4Se", "space_group": "C2/c", "property": "relaxed structure and formation energy", "method": {"name": "r²SCAN+rVV10", "program": "dft", "known_error": "On molecular and organic crystals with hydrogen in our tests, none with a Hubbard U, it put 14 formation energies 0.1 eV per atom below their measured enthalpies, and made volumes 5% too small, on average. Its competing phases and elements may have used any of our builds. Put on one zero, their energies agreed within 0.13 meV per atom in nine of ten, but about one magnetic run in fifty ended in another state."}, "notes": ["The hull is built from a list of measured and predicted phases of these elements, in the same method. Most of those were relaxed by a learned potential and then loosely by DFT, which in a few left the potential's cell as it was.", "The formation energy leaves out zero-point energy, which matters with so much hydrogen.", "The cohesive energy is relative to free atoms, and not to free molecules.", "An organic compound can lie far above the hull and still keep, since its bonds change only over high barriers.", "The groups are judged by their atoms' distances, and leave out bonds to metals.", "A label such as C1 counts that element's sites, in the structure's order.", "The formation energy is relative to graphite, H₂ molecules, O₂ molecules and trigonal Se.", "Our list of phases has no other structure of this formula, so none was compared.", "In a crystal of molecules, the gap in r²SCAN+rVV10 was typically 35 to 45% narrower than by G₀W₀ in our tests."], "values": {"formation_energy_eV_per_atom": -0.25, "energy_above_hull_meV_per_atom": 190, "cohesive_energy_eV_per_atom": 4.8, "band_gap_eV": 3.77, "gap_is_direct": false, "least_direct_gap_eV": 3.79, "density_g_per_cm3": 1.81, "volume_Å3_per_atom": 8.58, "magnetic_order": "none", "covalent_groups_of_non_metals_per_formula_unit": {"C14H16O4Se": 1}, "dimensions_of_bonding": 0, "is_polar": false, "nearest_neighbours_Å": {"C–H": 1.09, "C–O": 1.22, "C–C": 1.34, "C–Se": 1.95}, "neighbours": {"C1": "2 O at 1.22 and 1.32 Å (123° apart) and 1 C at 1.48 Å", "C2": "3 C (1 at 1.34, 1 at 1.48 and 1 at 1.50 Å)", "C3": "2 C at 1.34 and 1.48 Å (126° apart) and 1 Se at 1.95 Å", "C4, C5, C6 and C7": "2 H at 1.09 to 1.10 Å (105 to 108° apart) and 2 C at 1.48 to 1.53 Å (C–C–C 109 to 111°)", "H1, H2, H3, H4, H5, H6, H7 and H8": "1 C at 1.09 to 1.10 Å", "O1": "1 C at 1.32 Å and 1 Se at 1.99 Å (C–O–Se 112°)", "O2": "1 C at 1.22 Å", "Se": "2 C at 1.95 Å and 2 O at 1.99 Å"}, "lowest_mixture_of_other_formulas": [{"formula": "H2O", "space_group": "R-3", "share_of_atoms": 0.343, "formation_energy_eV_per_atom": -1.067, "structure_is_from": "the Materials Project"}, {"formula": "C", "share_of_atoms": 0.343}, {"formula": "CH4", "space_group": "I-43m", "share_of_atoms": 0.286, "formation_energy_eV_per_atom": -0.258, "structure_is_from": "the Materials Project"}, {"formula": "Se", "share_of_atoms": 0.029}], "energy_above_that_mixture_meV_per_atom": 190}, "structure": {"cell": {"a": 14.76, "b": 8.5, "c": 10.358, "beta": 112.37}, "sites": [["C", "8f", 0.047, 0.1788, 0.0241], ["C", "8f", 0.0469, 0.255, 0.5612], ["C", "8f", 0.0807, 0.2325, 0.6992], ["C", "8f", 0.1005, 0.3516, 0.4925], ["C", "8f", 0.1676, 0.3101, 0.8041], ["C", "8f", 0.1996, 0.4467, 0.7348], ["C", "8f", 0.2032, 0.3923, 0.5963], ["H", "8f", 0.0576, 0.4581, 0.4489], ["H", "8f", 0.1016, 0.2861, 0.4019], ["H", "8f", 0.1501, 0.3509, 0.892], ["H", "8f", 0.1478, 0.4556, 0.2169], ["H", "8f", 0.2276, 0.2255, 0.8479], ["H", "8f", 0.2372, 0.4806, 0.5525], ["H", "8f", 0.2286, 0.013, 0.1942], ["H", "8f", 0.2498, 0.2878, 0.616], ["O", "8f", 0.0865, 0.0957, 0.9509], ["O", "8f", 0.0853, 0.1917, 0.1509], ["Se", "4e", 0, 0.917, 0.25]], "relaxed_in": "r²SCAN+rVV10", "before_relaxation": {"source": "a measured one from the Crystallography Open Database", "space_group": "C2/c", "cell": {"a": 15.034, "b": 8.592, "c": 10.41, "beta": 112.36}, "sites": [["C", "8f", 0.0463, 0.1781, 0.023], ["C", "8f", 0.0467, 0.2533, 0.5622], ["C", "8f", 0.0794, 0.2313, 0.6993], ["C", "8f", 0.0995, 0.3488, 0.4938], ["C", "8f", 0.1655, 0.3071, 0.8047], ["C", "8f", 0.1978, 0.4417, 0.7354], ["C", "8f", 0.2006, 0.3886, 0.5966], ["H", "8f", 0.0635, 0.446, 0.4572], ["H", "8f", 0.104, 0.2901, 0.4146], ["H", "8f", 0.1495, 0.3472, 0.8824], ["H", "8f", 0.1525, 0.4699, 0.2196], ["H", "8f", 0.2182, 0.2303, 0.8425], ["H", "8f", 0.228, 0.4724, 0.5577], ["H", "8f", 0.2376, 0.0223, 0.2026], ["H", "8f", 0.2425, 0.2959, 0.6118], ["O", "8f", 0.0844, 0.0972, 0.9481], ["O", "8f", 0.0839, 0.1902, 0.1483], ["Se", "4e", 0, 0.9148, 0.25]]}}, "measured": ["Measured at 100 K: a = 15.034 Å, b = 8.592 Å, c = 10.410 Å and β = 112.36° (Molecules (Basel, Switzerland), 2015; COD 1529356). The relaxed volume is 3.4% smaller. In the measured cell, the relaxed fractional coordinates put every atom but H within 0.06 Å of its measured place, and every H within 0.19 Å. A measured place of H is often rough, above all where it was found with X-rays, which hardly see H and put it too near the atom that it is bonded to."], "notes_on_the_results": {"notes": ["DFT reaches this structure both by itself and after a learned potential has taken the relaxation's first steps. No distortion of lower symmetry was looked for, except any that an order of spins or orbitals brings, so the crystal may be unstable against one.", "The strongest bonds, judged by their lengths, form separate C₁₄H₁₆O₄Se groups, and the shortest contact between those is H–H at 2.20 Å. Between atoms other than H it is O–Se at 3.01 Å.", "No moments survive from a start with parallel spins.", "The band gap is indirect, from the zone-boundary point k = (0.5, 0.5, 0) to a point near k = (0.67, 0, 0.1). The least direct gap lies at a point near k = (0.75, 0, 0.12). Here k is in the reciprocal axes of the conventional cell."]}, "run_times": {"relaxation_and_ground_state": ["The learned potential PET-MAD, first guess at the structure, which DFT may not use (70 atoms): 33 s on 4 vCPUs (AMD EPYC).", "r²SCAN+rVV10 single point, 2 runs (70 atoms, 18 k-points, spin-polarised): 14 to 33 s each on 16 vCPUs.", "r²SCAN+rVV10 relaxation, 3 runs (70 atoms): from 16 s (72 k-points, 2 steps) to 29 s (18 k-points, 13 steps) on 16 vCPUs (AMD EPYC), summing to 63 s.", "r²SCAN+rVV10 single point with band energies, 3 runs (70 atoms, 18 k-points): from 14 s (bands at 33 k-points) to 20 s (bands at 40 k-points) on 16 vCPUs, summing to 52 s.", "Together these used 45 vCPU-minutes."]}}